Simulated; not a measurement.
{"material": "amorphous SiO₂/largely crystalline HfO₂ with an oxide layer of 75% Ba and 25% Sc", "family": "dipole layers between amorphous silica and largely crystalline hafnia", "design": {"dopant": "Ba", "codopant": "Sc", "share": 25}, "added_cations_1e14_per_cm2": {"Ba": 5.44, "Sc": 1.81}, "method": "Learned potentials made this structure. NEP89 quenched the two films, and PET-MAD relaxed them, and then, with every mass set to 25 u, melted the middle of the stack at 5000 K, held it at 3200 K for 4.5 ps, cooled it to 1400 K in 9 ps and then to 100 K, and relaxed it. r²SCAN at 500 eV (PAW, Γ point, dipole correction) then relaxed it for up to 12 steps, towards 0.12 eV/Å. Atoms tagged 0 stayed where the potentials put them, and those tagged 2 moved as one body. The undoped stacks' and crystalline oxides' values were calculated beforehand in the DFT code, with the same PAW files. A threshold shift is the vacuum step of a blank, which is the same stack with a layer of HfO₂, less this stack's.", "check_against_measurements": "This method missed its check: for six elements, differences between mean shifts were 0.32 V off, where 0.25 was allowed and predicting no change gives 0.44. That supports a large change's direction, and not its size. The other quantities are unchecked. No measured shift was compared for Ba. Measured with Sc alone, in other stacks: −0.05 V for a whole film of its oxide, with fixed charge taken out (Adachi et al., ECS Transactions 11(4), 157, 2007).", "limits": "There is no silicon channel, gate metal or fixed charge, and the layer was put at the interface by hand. The potentials have no explicit long-range electrostatics. PET-MAD's energies favour large dipoles more than r²SCAN's do, so it probably exaggerates differences between layers. The slab's free faces can set its gap. The melt's height is fixed by an assumed volume for each oxide, which the added thickness mostly repeats.", "note": "This is one small glass. Its step scatters from glass to glass by 0.6 to 1.2 V, depending on the layer, so only the mean of many is a prediction. A state's shares are as the DFT code divides it among the atoms, and another division would give other shares.", "zero_of_the_shifts": "The blank only adds HfO₂ to HfO₂, which should shift nothing, yet its vacuum step lies 0.26 ± 0.05 V from that of the stack with no layer, for an unknown cause. So the zero of these shifts is unsure by about that much, and those from the blank were mostly more negative than the measured ones.", "threshold_shift_of_all_cells_V": {"mean": -1.13, "standard_error": 0.088, "cells": 126, "mean_from_the_stack_with_no_layer": -0.873}, "r2SCAN": {"vacuum_step_hafnia_less_silica_eV": -0.6, "slab_gap_eV": 3.215, "highest_filled_state_shares": {"O": 0.93, "Si": 0.0, "Hf": 0.05, "Sc": 0.01, "Ba": 0.0}, "lowest_empty_state_shares": {"O": 0.5, "Si": 0.13, "Hf": 0.02, "Sc": 0.01, "Ba": 0.34}, "threshold_shift_V": -1.257, "largest_force_left_eV_per_angstrom": 0.12, "dopants": {"Ba": {"effective_coordination_number": 5.78, "oxygen_bond_angstrom": 2.724, "share_of_its_oxygens_on_Si": 0.52, "share_of_its_oxygens_on_Hf": 0.61}, "Sc": {"effective_coordination_number": 4.53, "oxygen_bond_angstrom": 2.062, "share_of_its_oxygens_on_Si": 0.0, "share_of_its_oxygens_on_Hf": 1.0}}, "Si_O_Si_bridges": 43, "oxygens_on_one_Si": 10, "O_O_bonds": 0}, "structure_from_the_learned_potentials": {"cell_angstrom": [10.5, 10.5, 30.0], "elements": "O O Si O Si O O O O O Si Si O O O O O O O Si O O Si O O O O O Si O O O O Si O Si O Si O O Si O O O Si O O O Si O Si Si Si Si Si O O O O O O O O O Si Si Si Si O Si O Si Hf O O O Hf Hf O O O O O O Hf Hf O O O O O O O O O O O O O O O Hf Hf O O Hf Hf O O Hf Hf O O O Hf O O Hf Hf Hf O Hf O O O O O Hf O O Hf Hf O Hf O O O O Hf Hf O O Hf Hf Sc O O O Sc O Ba Ba O O Ba Ba O Ba O O Ba", "tags": "00010011011110000011101100110101000001010110010010111111110011111000000011221221212122212111122122222211211112222122112211212112221121111212111211111111111111111", "positions_angstrom": [[3.497, 2.172, 6.565], [4.709, 10.22, 8.892], [0.591, 2.062, 8.927], [7.339, 2.537, 9.51], [2.102, 1.363, 6.575], [1.678, 7.81, 5.467], [0.419, 2.821, 10.5], [3.855, 5.384, 10.443], [9.574, 1.588, 8.583], [8.603, 0.756, 10.88], [7.246, 4.069, 9.937], [10.29, 4.328, 10.961], [6.327, 4.582, 11.172], [1.025, 2.388, 5.909], [9.637, 4.157, 6.658], [4.038, 8.484, 6.119], [7.383, 0.137, 8.534], [5.687, 0.768, 6.725], [4.633, 7.749, 11.206], [4.766, 4.699, 11.618], [0.077, 5.809, 10.304], [10.448, 8.305, 9.2], [4.296, 1.028, 9.788], [8.679, 4.294, 10.707], [1.365, 6.654, 7.847], [8.922, 6.267, 8.278], [8.42, 7.5, 10.653], [2.307, 7.667, 10.121], [2.509, 8.99, 6.225], [7.752, 9.496, 12.464], [2.26, 10.498, 5.7], [2.809, 1.199, 10.296], [4.19, 7.248, 8.496], [8.236, 1.189, 9.402], [9.948, 6.637, 5.932], [6.011, 10.142, 7.866], [7.526, 5.428, 6.238], [3.794, 7.001, 10.047], [5.747, 3.474, 6.64], [6.838, 1.568, 12.894], [4.978, 2.168, 7.179], [9.16, 7.241, 13.17], [1.37, 5.422, 14.921], [4.911, 2.234, 8.822], [9.001, 5.64, 6.786], [6.657, 7.253, 12.708], [5.216, 6.1, 6.6], [1.629, 1.094, 8.123], [0.691, 4.186, 14.144], [0.963, 3.523, 8.286], [5.014, 7.359, 12.761], [9.563, 6.956, 9.622], [5.204, 1.693, 12.52], [8.913, 4.139, 16.415], [8.079, 7.926, 12.228], [4.703, 5.708, 12.894], [4.542, 3.197, 12.162], [7.869, 2.886, 16.245], [6.573, 4.87, 8.692], [2.074, 9.091, 7.778], [9.47, 0.854, 13.257], [5.215, 0.865, 11.138], [9.764, 3.899, 14.941], [4.149, 1.291, 13.678], [8.14, 0.574, 12.436], [6.244, 4.941, 7.085], [4.938, 7.596, 7.127], [1.471, 7.997, 8.773], [6.199, 8.6, 7.4], [1.042, 6.544, 6.248], [1.518, 5.007, 5.965], [0.704, 3.779, 6.684], [9.741, 1.368, 20.411], [3.715, 4.176, 15.907], [6.405, 6.449, 22.718], [9.905, 3.926, 22.528], [2.626, 5.574, 16.873], [8.154, 5.334, 23.01], [8.15, 9.213, 24.464], [8.058, 0.094, 20.894], [6.404, 3.925, 22.526], [9.368, 5.776, 20.07], [2.904, 6.449, 22.72], [6.868, 8.43, 18.36], [4.654, 5.335, 23.01], [1.153, 0.086, 22.996], [8.157, 6.774, 24.53], [4.818, 1.35, 16.37], [9.903, 1.206, 22.71], [1.066, 6.254, 18.149], [8.1, 5.498, 16.351], [8.312, 2.703, 20.5], [4.364, 5.3, 20.804], [4.652, 9.214, 24.468], [4.654, 6.773, 24.533], [9.813, 8.482, 19.019], [6.401, 9.177, 22.514], [4.652, 3.96, 24.479], [9.904, 6.452, 22.708], [4.652, 1.518, 24.525], [9.904, 9.18, 22.512], [6.405, 7.924, 24.1], [3.169, 6.55, 19.859], [4.782, 2.726, 20.96], [2.904, 9.175, 22.514], [9.633, 7.648, 20.743], [0.336, 4.678, 19.286], [0.738, 2.763, 19.959], [6.466, 0.443, 18.927], [1.153, 5.334, 23.009], [9.904, 7.922, 24.095], [1.155, 3.96, 24.481], [1.153, 1.518, 24.527], [7.744, 7.762, 20.804], [2.904, 7.923, 24.101], [2.903, 1.201, 22.708], [2.316, 9.884, 18.278], [6.539, 1.667, 17.233], [9.904, 2.668, 24.108], [6.404, 2.667, 24.106], [1.915, 1.643, 16.486], [6.453, 1.926, 20.39], [8.152, 3.96, 24.482], [2.532, 4.29, 18.648], [2.902, 3.925, 22.525], [1.539, 5.32, 20.847], [2.303, 7.612, 16.375], [4.652, 0.085, 22.994], [1.149, 6.773, 24.53], [6.403, 1.201, 22.712], [3.373, 2.347, 15.389], [3.056, 3.366, 20.461], [8.153, 1.518, 24.528], [2.912, 9.881, 20.3], [1.046, 0.129, 20.915], [4.028, 6.435, 18.002], [4.433, 8.216, 20.038], [1.152, 9.213, 24.467], [1.046, 8.339, 17.881], [8.153, 0.088, 22.995], [4.836, 0.023, 20.923], [2.981, 1.453, 19.644], [6.326, 9.16, 20.203], [2.904, 2.667, 24.104], [1.508, 1.343, 18.376], [1.654, 2.891, 14.1], [7.614, 0.131, 16.467], [4.364, 8.179, 13.929], [8.513, 9.508, 17.798], [9.912, 0.745, 18.52], [9.875, 1.153, 15.679], [0.852, 7.804, 14.29], [6.319, 3.036, 18.687], [9.966, 3.881, 17.602], [7.588, 5.031, 13.759], [4.664, 8.94, 16.498], [10.237, 9.042, 16.522], [1.542, 1.102, 12.291], [1.763, 8.066, 20.042], [0.16, 4.434, 12.561], [6.767, 5.664, 18.861]]}, "structure_after_r2SCAN": {"cell_angstrom": [10.5, 10.5, 30.0], "elements": "O O Si O Si O O O O O Si Si O O O O O O O Si O O Si O O O O O Si O O O O Si O Si O Si O O Si O O O Si O O O Si O Si Si Si Si Si O O O O O O O O O Si Si Si Si O Si O Si Hf O O O Hf Hf O O O O O O Hf Hf O O O O O O O O O O O O O O O Hf Hf O O Hf Hf O O Hf Hf O O O Hf O O Hf Hf Hf O Hf O O O O O Hf O O Hf Hf O Hf O O O O Hf Hf O O Hf Hf Sc O O O Sc O Ba Ba O O Ba Ba O Ba O O Ba", "tags": "00010011011110000011101100110101000001010110010010111111110011111000000011221221212122212111122122222211211112222122112211212112221121111212111211111111111111111", "positions_angstrom": [[3.497, 2.172, 6.565], [4.709, 10.22, 8.892], [0.591, 2.062, 8.927], [7.344, 2.537, 9.486], [2.102, 1.363, 6.575], [1.678, 7.81, 5.467], [0.454, 2.76, 10.485], [3.868, 5.332, 10.432], [9.574, 1.588, 8.583], [8.611, 0.711, 10.855], [7.271, 4.063, 9.928], [10.333, 4.264, 10.948], [6.36, 4.569, 11.163], [1.025, 2.388, 5.909], [9.637, 4.157, 6.658], [4.038, 8.484, 6.119], [7.383, 0.137, 8.534], [5.687, 0.768, 6.725], [4.681, 7.681, 11.186], [4.794, 4.63, 11.605], [0.098, 5.768, 10.3], [10.448, 8.305, 9.2], [4.326, 1.026, 9.78], [8.718, 4.252, 10.688], [1.365, 6.654, 7.847], [8.922, 6.267, 8.278], [8.438, 7.447, 10.668], [2.324, 7.644, 10.114], [2.509, 8.99, 6.225], [7.742, 9.446, 12.44], [2.26, 10.498, 5.7], [2.855, 1.189, 10.31], [4.19, 7.248, 8.496], [8.236, 1.189, 9.402], [9.948, 6.637, 5.932], [6.011, 10.142, 7.866], [7.526, 5.428, 6.238], [3.812, 6.95, 10.041], [5.747, 3.474, 6.64], [6.881, 1.521, 12.866], [4.978, 2.168, 7.179], [9.246, 7.229, 13.161], [1.51, 4.955, 14.875], [4.911, 2.234, 8.822], [9.001, 5.64, 6.786], [6.703, 7.182, 12.738], [5.216, 6.1, 6.6], [1.629, 1.094, 8.123], [0.769, 3.786, 14.067], [0.963, 3.523, 8.286], [5.059, 7.272, 12.742], [9.577, 6.927, 9.632], [5.269, 1.614, 12.439], [9.002, 3.611, 16.29], [8.118, 7.881, 12.252], [4.722, 5.635, 12.873], [4.604, 3.12, 12.134], [8.008, 2.33, 16.132], [6.573, 4.87, 8.692], [2.074, 9.091, 7.778], [9.507, 0.79, 13.193], [5.344, 0.848, 11.035], [9.822, 3.505, 14.802], [4.198, 1.043, 13.488], [8.159, 0.516, 12.415], [6.244, 4.941, 7.085], [4.938, 7.596, 7.127], [1.471, 7.997, 8.773], [6.199, 8.6, 7.4], [1.042, 6.544, 6.248], [1.518, 5.007, 5.965], [0.704, 3.779, 6.684], [9.968, 0.729, 20.239], [3.921, 3.642, 15.717], [6.668, 5.788, 22.522], [10.168, 3.264, 22.332], [2.846, 5.02, 16.728], [8.417, 4.672, 22.814], [8.413, 8.551, 24.268], [8.301, -0.563, 20.688], [6.667, 3.263, 22.33], [9.608, 5.117, 19.926], [3.167, 5.787, 22.523], [7.113, 7.8, 18.191], [4.916, 4.673, 22.814], [1.416, -0.575, 22.8], [8.42, 6.112, 24.334], [4.967, 0.804, 16.203], [10.166, 0.544, 22.514], [1.27, 5.638, 17.977], [8.167, 4.964, 16.29], [8.54, 2.048, 20.318], [4.629, 4.662, 20.608], [4.914, 8.552, 24.272], [4.917, 6.112, 24.337], [10.018, 7.81, 18.819], [6.664, 8.515, 22.318], [4.915, 3.298, 24.283], [10.167, 5.79, 22.512], [4.915, 0.856, 24.328], [10.167, 8.518, 22.316], [6.668, 7.262, 23.904], [3.396, 5.907, 19.709], [5.014, 2.078, 20.84], [3.167, 8.513, 22.318], [9.894, 7.0, 20.564], [0.558, 4.042, 19.104], [0.966, 2.114, 19.732], [6.661, -0.193, 18.736], [1.416, 4.672, 22.813], [10.167, 7.26, 23.899], [1.418, 3.299, 24.285], [1.416, 0.856, 24.33], [8.009, 7.124, 20.632], [3.167, 7.261, 23.905], [3.166, 0.539, 22.512], [2.572, 9.237, 18.117], [6.702, 1.066, 17.075], [10.167, 2.006, 23.912], [6.666, 2.005, 23.91], [2.059, 1.066, 16.343], [6.668, 1.269, 20.226], [8.415, 3.298, 24.286], [2.775, 3.713, 18.481], [3.165, 3.263, 22.329], [1.78, 4.681, 20.664], [2.545, 7.045, 16.247], [4.915, -0.577, 22.798], [1.412, 6.111, 24.334], [6.666, 0.54, 22.516], [3.511, 1.823, 15.277], [3.325, 2.721, 20.272], [8.416, 0.856, 24.332], [3.175, 9.24, 20.135], [1.302, -0.5, 20.708], [4.266, 5.848, 17.856], [4.67, 7.592, 19.868], [1.415, 8.551, 24.27], [1.262, 7.722, 17.724], [8.416, -0.574, 22.799], [5.109, -0.602, 20.734], [3.246, 0.819, 19.453], [6.59, 8.52, 20.031], [3.166, 2.005, 23.908], [1.73, 0.661, 18.24], [1.684, 2.465, 13.98], [7.821, -0.445, 16.311], [4.316, 8.057, 13.88], [8.754, 8.876, 17.59], [10.138, 0.08, 18.353], [10.048, 0.674, 15.601], [1.204, 7.348, 14.139], [6.492, 2.401, 18.547], [10.103, 3.326, 17.429], [7.77, 4.942, 13.717], [4.878, 8.387, 16.547], [10.5, 8.464, 16.335], [1.498, 0.728, 12.188], [1.984, 7.431, 19.879], [0.233, 4.314, 12.538], [6.959, 5.033, 18.827]]}, "run_times": ["melt and quench of 2 cells with the learned potential PET-MAD, 64 runs (161 atoms): 2,143 to 4,355 s each on 4 vCPUs (AMD EPYC, Intel Xeon).", "r²SCAN relaxation, 127 runs (161 atoms): 105 to 1,159 s each on 16 vCPUs (AMD EPYC, Intel Xeon).", "HSE06 single point, 4 runs (161 atoms): 403 to 1,160 s each on 16 vCPUs (AMD EPYC, Intel Xeon)."]}